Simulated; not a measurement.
{"series": "Loss of H from SbHₙ as a radical, in the gas", "what_changes": "the number of ligands, n", "about": "These values are gathered from the members' own records, and the series may have further members that aren't given here. A pair of members is compared in the methods that have both. The methods disagree on it if two put it in opposite orders, each by more than any stated margin, and it's otherwise too close to tell if one is within that margin. Signs are counted likewise. A percentage is null where the mean size is within the margin. Agreement between methods doesn't show that they're right.", "quantities": [{"quantity": "the reaction's enthalpy at 298 K, in kJ/mol", "methods_and_checks": ["Single points, in Gaussian bases, on PBE0-D3(BJ) structures, with shared vibrational and spin–orbit terms. CCSD(T) is in a triple-zeta basis, with MP2's correction to quadruple zeta. A member may never have been made. The check that follows covers only the members that are marked as within it. On 36 measured main-group bond enthalpies (nearly all to H, halogens or alkyls, and none of them to Ga or In), ωB97M-V is off by a mean of 10 kJ/mol (3.1%), and passes the marks that were set beforehand."], "members": [{"member": "SbH3", "note": "It's within the check.", "ωB97M-V": 274.9, "PBE0-D3(BJ)": 269.1, "r²SCAN-D4": 270.4, "ωB97M(2)": 278.4, "CCSD(T)": 277.3}, {"member": "SbH2", "note": "It's within the check.", "ωB97M-V": 260.1, "PBE0-D3(BJ)": 254.0, "r²SCAN-D4": 257.3, "ωB97M(2)": 259.9, "CCSD(T)": 257.2}, {"member": "SbH", "note": "It's within the check.", "ωB97M-V": 246.6, "PBE0-D3(BJ)": 241.1, "r²SCAN-D4": 247.7, "ωB97M(2)": 242.9, "CCSD(T)": 238.8}], "agreement": {"margin": 4.0, "all methods": {"on_each_member's_sign": {"agree": 3, "disagree": 0}, "on_each_pair's_order": {"agree": 3, "disagree": 0}}, "PBE0-D3(BJ) against ωB97M-V": {"on_each_member's_sign": {"agree": 3, "disagree": 0}, "on_each_pair's_order": {"agree": 3, "disagree": 0}, "mean_difference": -5.8, "mean_absolute_difference_as_percent_of_the_mean_size": 2.2, "mean_absolute_difference_in_changes_between_members_as_percent_of_their_mean_size": 2.1}, "r²SCAN-D4 against ωB97M-V": {"on_each_member's_sign": {"agree": 3, "disagree": 0}, "on_each_pair's_order": {"agree": 3, "disagree": 0}, "mean_difference": -2.07, "mean_absolute_difference_as_percent_of_the_mean_size": 1.1, "mean_absolute_difference_in_changes_between_members_as_percent_of_their_mean_size": 19.8}, "ωB97M(2) against ωB97M-V": {"on_each_member's_sign": {"agree": 3, "disagree": 0}, "on_each_pair's_order": {"agree": 3, "disagree": 0}, "mean_difference": -0.133, "mean_absolute_difference_as_percent_of_the_mean_size": 0.9, "mean_absolute_difference_in_changes_between_members_as_percent_of_their_mean_size": 25.4}, "CCSD(T) against ωB97M-V": {"on_each_member's_sign": {"agree": 3, "disagree": 0}, "on_each_pair's_order": {"agree": 3, "disagree": 0}, "mean_difference": -2.77, "mean_absolute_difference_as_percent_of_the_mean_size": 1.7, "mean_absolute_difference_in_changes_between_members_as_percent_of_their_mean_size": 36.0}}}, {"quantity": "the length of the bond that breaks, in Å", "methods_and_checks": ["Relaxed in PBE0-D3(BJ), in the DFT code. On 33 measured gas-phase bond lengths, PBE0-D3(BJ) is off by a mean of 0.009 Å (0.5%), and passes the marks that were set beforehand."], "members": [{"member": "SbH3", "PBE0-D3(BJ)": 1.708}, {"member": "SbH2", "PBE0-D3(BJ)": 1.712}, {"member": "SbH", "PBE0-D3(BJ)": 1.716}]}]}